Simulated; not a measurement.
{"formula": "Rb3Tl2Br9", "space_group": "P-3m1", "property": "relaxed structure and formation energy", "method": {"name": "r²SCAN+rVV10", "program": "dft"}, "notes": ["A learned potential took the relaxation's first steps, and DFT finished it. No distortion of lower symmetry was looked for, except any that an order of spins or orbitals brings, so the crystal may be unstable against one.", "The values with spin–orbit coupling rest on a further run, with no atom moved. All the others leave it out.", "The hull is built from a list of measured and predicted phases of these elements, in the same method. Most of those were relaxed by a learned potential and then loosely by DFT, which in a few left the potential's cell as it was.", "Without spin–orbit coupling, which lowers free atoms of Tl, Pb, Bi and Po, the cohesive energy is too high.", "A label such as Rb1 counts that element's sites, in the structure's order.", "The formation energy is relative to bcc Rb, hcp Tl and solid Br₂."], "caution": "Some of these results are doubtful; see the notes after them.", "structure": {"cell": {"a": 7.659, "c": 9.383}, "sites": [["Rb", "1a", 0, 0, 0], ["Rb", "2d", "1/3", "2/3", 0.3368], ["Tl", "2d", "1/3", "2/3", 0.8042], ["Br", "3e", 0.5, 0, 0], ["Br", "6i", 0.1602, 0.8398, 0.6658]], "relaxed_in": "r²SCAN+rVV10", "before_relaxation": {"source": "a calculated one from the Alexandria database", "space_group": "P-3m1", "cell": {"a": 7.877, "c": 9.703}, "sites": [["Rb", "1a", 0, 0, 0], ["Rb", "2d", "1/3", "2/3", 0.3335], ["Tl", "2d", "1/3", "2/3", 0.8071], ["Br", "3e", 0.5, 0, 0], ["Br", "6i", 0.1624, 0.8376, 0.6705]]}}, "values": {"formation_energy_eV_per_atom": -1.213, "energy_above_hull_meV_per_atom": 16, "cohesive_energy_eV_per_atom": 2.68, "band_gap_eV": 0.26, "gap_is_direct": false, "least_direct_gap_eV": 0.38, "density_g_per_cm3": 4.82, "volume_Å3_per_atom": 34.05, "magnetic_order": "none", "formation_energy_with_spin_orbit_eV_per_atom": -1.204, "band_gap_with_spin_orbit_eV": 0.18, "least_direct_gap_with_spin_orbit_eV": 0.28, "dimensions_of_bonding": 3, "is_polar": false, "nearest_neighbours_Å": {"Tl–Br": 2.64, "Rb–Br": 3.79}, "neighbours": {"Rb1": "12 Br (6 at 3.79 and 6 at 3.83 Å) [RbBr₁₂ cuboctahedron]", "Rb2": "12 Br (6 at 3.83, 3 at 3.85 and 3 at 3.86 Å) [RbBr₁₂ cuboctahedron]", "Tl": "6 Br (3 at 2.64 and 3 at 2.87 Å) [TlBr₆ octahedron, angles 84 to 98°]", "Br1": "2 Tl at 2.87 Å (180° apart) and 4 Rb (2 at 3.83 and 2 at 3.86 Å)", "Br2": "1 Tl at 2.64 Å and 4 Rb (1 at 3.79, 2 at 3.83 and 1 at 3.85 Å)"}, "lowest_mixture_of_other_formulas": [{"formula": "RbTlBr4", "space_group": "Pnna", "share_of_atoms": 0.643, "formation_energy_eV_per_atom": -1.083, "structure_is_by_analogy": true}, {"formula": "Rb3TlBr6", "space_group": "Pnma", "share_of_atoms": 0.357, "formation_energy_eV_per_atom": -1.476, "structure_is_by_analogy": true}], "energy_above_that_mixture_meV_per_atom": 10}, "notes_on_the_results": {"notes": ["With a gap as narrow as this crystal's, r²SCAN+rVV10 can put the wrong valley lowest, as it does in Ge.", "Through its 6 Br, Tl shares corners with 3 Tl (Tl–Br–Tl 180°). That count leaves out Rb.", "The crystal lies 16 meV per atom above another structure of this formula, one built by analogy with a form of Rb₃Bi₂Br₉, in space group P2_1/c. That structure has a formation energy of −1.229 eV per atom and 34.5 Å³ per atom, and is listed with 56 atoms in its primitive cell. On its own mesh of k-points, that structure's gap is 1.5 eV in r²SCAN+rVV10.", "The relaxed crystal is itself among the listed phases, one from Alexandria.", "No moments survive from a start with parallel spins.", "The band gap is indirect, from A to Γ. The least direct gap lies at Γ.", "Spin–orbit coupling changes the gap by at most a third, and on average narrows the direct gaps by under a third of the least one, so the bands are taken not to be inverted by it.", "In r²SCAN+rVV10, a gap as narrow as this crystal's is often half the real one, or less."], "on_the_method": {"known_error": "On compounds with a large volume per atom in our tests, it missed measured formation enthalpies by 0.06 eV per atom and volumes by 1.7% on average. Its competing phases and elements may have used any of our builds. Put on one zero, their energies agreed within 0.13 meV per atom in nine of ten, but about one magnetic run in fifty ended in another state."}}, "run_times": {"relaxation_and_ground_state": ["The learned potential PET-MAD, first guess at the structure, which DFT may not use (14 atoms): 12 s on 4 vCPUs (AMD EPYC).", "r²SCAN+rVV10 single point, 5 runs (14 atoms): from 10 s (36 k-points) to 22 s (100 k-points) on 4 vCPUs (Intel Xeon), summing to 81 s.", "r²SCAN+rVV10 relaxation (14 atoms, 36 k-points, 7 steps): 12 s on 16 vCPUs (Intel Xeon).", "r²SCAN+rVV10 single point with band energies (14 atoms, 4×4×4 k-mesh, bands at 38 k-points): 14 s on 16 vCPUs (Intel Xeon).", "r²SCAN+rVV10 single point with band energies (14 atoms, 4×4×4 k-mesh, bands at 6 k-points): 17 s on 4 vCPUs (Intel Xeon).", "r²SCAN+rVV10+SOC single point with band energies, 2 runs (14 atoms, 36 k-points): 15 s (bands at 9 k-points) and 29 s (with a search for the band edges over many further k-points) on 16 vCPUs (Intel Xeon).", "Together these used 26 vCPU-minutes."]}}